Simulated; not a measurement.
{"material": "3 layers of WS₂, stacked as AbA BcB CaC, in a vertical field", "series": ["3 layers of WS₂, stacked as AbA BcB CaC: the vertical field changes"], "method": "Plane-wave PAW DFT in VASP, for free-standing layers, in r²SCAN+rVV10, rev-vdW-DF2 and LDA at 380 eV and 12×12 k-points. Each method's structures were relaxed with no field or carriers, and their atoms are held, so only the electrons respond. A uniform field is applied across the layers, with a dipole correction. The stated field is the one in the vacuum, which is D/ε₀, and is positive upward. HSE06 gives single points on the r²SCAN+rVV10 structures, at 350 eV and 9×9 k-points. Levels are generalised Kohn–Sham ones, on the mesh and the lines of symmetry, or for HSE06 on its mesh and at the main method's edges and valleys. There is no spin or spin–orbit coupling. Each layer's type of structure is assumed, and it may never have been made in that form. The FFT grids are set by hand, so that compared runs share them, and VASP warns wherever one is under its accurate size.", "definitions": "A stacking's letters are its planes' sites from the bottom, with capitals for the anions and a space between layers. The potential's step is the electrostatic potential in the vacuum above less that below, and so is positive where the dipole points up. Here the applied field's own drop is taken out, so the step has the layers' own dipole and the induced one. The screened thickness is the step's slope against the field, which for a uniform slab is its thickness times 1 − 1/ε. A gap is null where it wasn't calculated, or where the vacuum's own levels come near the conduction edge. Each list runs over the stated points.", "known_errors": ["The response to a field wasn't checked against measurements. With no field, r²SCAN+rVV10's steps are 10% off measured ones in bilayers and 20% in thicker stacks, for BN and dichalcogenides. It puts MoS₂'s above those of WS₂, MoSe₂ and WSe₂, where the one study of all four puts it lowest.", "With the atoms held, the lattice's own response is missing.", "Band edges and gaps weren't checked against measurements. These methods' gaps, HSE06's included, are usually under a free layer's quasiparticle gap."], "fields_V_per_nm": [-2, -1, -0.4, 0, 0.4, 1, 2], "stack": {"potential's_step_mV": {"r²SCAN+rVV10": [-3167.2, -1637.4, -719.8, -107.9, 503.9, 1421.5, 2951.1], "rev-vdW-DF2": [-3240.8, -1681.3, -745.9, -122.2, 501.5, 1436.8, 2996.2], "LDA": [-3264.1, -1711.5, -780.1, -159.1, 461.9, 1393.3, 2945.8], "HSE06": [-3121.6, null, null, -97.0, null, null, 2927.3]}, "screened_thickness_A": {"r²SCAN+rVV10": 15.3, "rev-vdW-DF2": 15.59, "LDA": 15.52, "HSE06": 15.12}, "gap_eV": {"r²SCAN+rVV10": [1.2, 1.342, 1.401, 1.352, 1.299, 1.212, 1.048], "rev-vdW-DF2": [1.173, 1.219, 1.22, 1.209, 1.19, 1.146, 1.043], "LDA": [1.098, 1.117, 1.11, 1.098, 1.08, 1.044, 0.962], "HSE06": [1.565, null, null, 1.749, null, null, 1.428]}}, "r²SCAN+rVV10_structure_of_the_stack": {"cell_A": [[2.7482, -1.5867, 0.0], [2.7482, 1.5867, 0.0], [0.0, 0.0, 30.0]], "fractional_positions": {"S": "0.0000 0.0000 0.2392; 0.0000 0.0000 0.3435; 0.3333 0.3333 0.4478; 0.3333 0.3333 0.5522; 0.6667 0.6667 0.6565; 0.6667 0.6667 0.7608", "W": "0.3333 0.3333 0.2914; 0.6667 0.6667 0.5000; 0.0000 0.0000 0.7086"}}, "run_times": ["r²SCAN+rVV10 relaxation in VASP, 2 runs (3 atoms): 62 to 94 s each on 8 vCPUs (AMD EPYC).", "r²SCAN+rVV10 relaxation in VASP (9 atoms): 337 s on 16 vCPUs (AMD EPYC).", "r²SCAN+rVV10 single point and bands in a field in VASP, 6 runs (9 atoms): 201 to 1,335 s each on 16 vCPUs (AMD EPYC).", "r²SCAN+rVV10 single point and bands in VASP (9 atoms): 315 s on 16 vCPUs (AMD EPYC).", "rev-vdW-DF2 relaxation in VASP, 2 runs (3 to 9 atoms): 80 to 210 s each on 8 vCPUs (AMD EPYC).", "rev-vdW-DF2 single point and bands in a field in VASP, 6 runs (9 atoms): 93 to 451 s each on 16 vCPUs (AMD EPYC, Intel Xeon).", "rev-vdW-DF2 single point and bands in VASP (9 atoms): 85 s on 16 vCPUs (AMD EPYC).", "LDA relaxation in VASP, 2 runs (3 to 9 atoms): 35 to 153 s each on 8 vCPUs (AMD EPYC, Intel Xeon).", "LDA single point and bands in a field in VASP, 6 runs (9 atoms): 89 to 264 s each on 16 vCPUs (AMD EPYC).", "LDA single point and bands in VASP (9 atoms): 82 s on 16 vCPUs (AMD EPYC).", "HSE06-D3(BJ) single point in VASP, 3 runs (9 atoms): 2,743 to 5,489 s each on 32 vCPUs (AMD EPYC, Intel Xeon)."]}